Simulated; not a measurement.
{"formula": "Te2O3F2", "space_group": "P-1", "property": "infrared spectrum", "method": {"name": "r²SCAN+rVV10, from the harmonic vibrations at Γ and the Born charges, with the response to a field in r²SCAN", "program": "dft", "known_error": "In our tests of r²SCAN on 200 measured infrared and Raman lines of 41 crystals, half of the frequencies were within 1.6% and nine in ten within 7%, soft ones worst, but no intensity was compared with a measurement."}, "notes": ["By symmetry, the optical modes are 21Ag, seen in Raman spectra alone; and 18Au, seen in infrared spectra alone.", "The lines are at their harmonic, transverse frequencies. Stability away from Γ wasn't calculated. Only some are described one by one, mostly the strongest. Intensities are areas, averaged over directions and for a mole of the formula as it's written. A relative one has the largest as 100, and is null where symmetry forbids the line. Only the main shares of the kinetic energy are given. A line with no motion named may still stretch bonds.", "The values leave out spin–orbit coupling.", "The remaining notes are on the crystal's structure and ground state.", "The gap in r²SCAN+rVV10 is typically 20 to 30% too narrow, by our tests."], "caution": "Some of these results are doubtful; see the notes after them.", "structure": {"cell": {"a": 5.072, "b": 6.225, "c": 6.821, "alpha": 98.32, "beta": 110.6, "gamma": 92.58}, "sites": [["Te", "2i", 0.1189, 0.4026, 0.2151], ["Te", "2i", 0.3639, 0.028, 0.7552], ["O", "2i", 0.0103, 0.8726, 0.7044], ["O", "2i", 0.14, 0.6838, 0.0665], ["O", "2i", 0.3874, 0.1504, 0.07], ["F", "2i", 0.1763, 0.4606, 0.708], ["F", "2i", 0.3897, 0.802, 0.5223]], "relaxed_in": "r²SCAN+rVV10", "starting_structure": "a calculated one from the Materials Project"}, "values": {"infrared_active_lines": 18, "strongest_line_cm-1": 365, "its_intensity_km_per_mol": 888, "total_intensity_km_per_mol": 4923, "highest_polar_longitudinal_frequency_cm-1": 797, "lines": [{"frequency_cm-1": 78, "symmetry": "Ag", "relative_intensity": null, "raman_active": true, "kinetic_energy": "Te 90%"}, {"frequency_cm-1": 176, "symmetry": "Au", "relative_intensity": 25, "raman_active": false, "kinetic_energy": "F 48%, O 33%, Te 19%"}, {"frequency_cm-1": 282, "symmetry": "Au", "relative_intensity": 31, "raman_active": false, "kinetic_energy": "O 67%, Te 26%"}, {"frequency_cm-1": 299, "symmetry": "Au", "relative_intensity": 89, "raman_active": false, "kinetic_energy": "O 74%, Te 19%", "motion": "stretches Te–O"}, {"frequency_cm-1": 318, "symmetry": "Au", "relative_intensity": 28, "raman_active": false, "kinetic_energy": "O 70%, F 20%"}, {"frequency_cm-1": 365, "symmetry": "Au", "relative_intensity": 100, "raman_active": false, "kinetic_energy": "O 41%, F 37%, Te 21%"}, {"frequency_cm-1": 446, "symmetry": "Au", "relative_intensity": 31, "raman_active": false, "kinetic_energy": "F 51%, O 45%"}, {"frequency_cm-1": 596, "symmetry": "Au", "relative_intensity": 50, "raman_active": false, "kinetic_energy": "O 87%", "motion": "stretches Te–O"}, {"frequency_cm-1": 688, "symmetry": "Au", "relative_intensity": 56, "raman_active": false, "kinetic_energy": "O 86%", "motion": "stretches Te–O"}, {"frequency_cm-1": 733, "symmetry": "Au", "relative_intensity": 55, "raman_active": false, "kinetic_energy": "O 91%", "motion": "stretches Te–O"}], "all_absorbing_lines_cm-1": [85, 96, 140, 145, 176, 197, 210, 282, 299, 318, 337, 365, 434, 446, 508, 596, 688, 733], "their_relative_intensities": [3, 17, 1, 10, 25, 12, 2, 31, 89, 28, 14, 100, 16, 31, 14, 50, 56, 55]}, "ground_state": {"method": "r²SCAN+rVV10", "program": "dft", "energy_above_hull_meV_per_atom": 0, "magnetic_order": "none"}, "notes_on_the_results": {"notes": ["The second strongest line, at 299 cm⁻¹, is 89% as strong as the strongest, so a small error could make them change places.", "The Born charges, as means over directions and each element's atoms, are 4.47 for Te, −2.05 for O and −1.40 for F."]}, "run_times": {"this_property": ["r²SCAN+rVV10 finite-difference Γ-point phonons with their ground state (14 atoms, 48 k-points): 11 min on 16 vCPUs (Intel Xeon).", "r²SCAN DFPT permittivity and Born charges with their ground state (14 atoms, 48 k-points, 288-point k-mesh for the field's response in a reduced basis): 2.6 min on 16 vCPUs (AMD EPYC).", "Together these used 3.5 vCPU-hours."]}}